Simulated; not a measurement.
{"formula": "NiS3O9", "space_group": "Cc", "property": "surface energy and band edges", "of": {"face": "(0 1 0)", "termination": "half a plane of Ni, with O at 0.25 Å beneath it as cut"}, "method": {"name": "r²SCAN+U (U = 2.4 eV on Ni) on a slab, with HSE06 for the band edges that are marked so", "program": "dft", "known_error": "Magnets with a gap are untested, and on ten faces of other crystals ionisation energies were on average 0.8 eV too low in r²SCAN and 0.4 eV off in HSE06, and up to 1.7 and 1.1 too low. No slab in those tests had a U."}, "notes": ["The slab was started in the crystal's magnetic order, and no other was tried at the face.", "The band edges are the crystal's own, and leave out the face's states in the gap.", "The moments are sizes, for each element's outermost atoms, however deep those lie. Each is within a sphere whose radius is about 0.4 of its atom's shortest bond, so a change in that bond at the face changes the value by that alone.", "The cut leaves half of one plane on each side, and a face that ends in a whole plane can have very different values.", "The cut breaks 5.9 Ni–O (2.00 to 2.10 Å) bonds per nm², for the two new faces together.", "With a U, the d or f electrons at a face may have several states, and no other was sought.", "The slab is bare and stoichiometric. A learned potential (PET-OMat) chose its cut and starting positions, from which r²SCAN+U relaxed it, with its middle held. A reconstruction may have been missed.", "The remaining notes are on the crystal's structure and ground state.", "In our tests on oxides of divalent Mn or Ni, the gap in r²SCAN with a U was mostly too narrow, by up to 1.8 eV.", "r²SCAN+U can choose the wrong magnetic order, or give one to a crystal that really has none."], "caution": "Some of these results are doubtful; see the notes after them.", "values": {"surface_energy_J_per_m2": 0.33, "ionisation_energy_eV": 8.66, "electron_affinity_eV": 6.34, "ionisation_energy_hse06_eV": 9.52, "electron_affinity_hse06_eV": 5.93, "gap_at_face_eV": 1.4, "filled_surface_states_above_valence_top_eV": 0.6, "empty_surface_states_below_conduction_bottom_eV": 0.32, "tensile_surface_stress_averaged_over_directions_N_per_m": -0.1, "outer_atoms_move_out_from_slab_middle_A": {"Ni": -2.23}, "moment_within_spheres_of_topmost_atoms_μB": {"Ni": 1.71}, "their_moment_within_spheres_in_the_crystal_μB": {"Ni": 1.74}}, "structure": {"cell": {"a": 13.49, "b": 7.14, "c": 9.301, "beta": 126.18}, "sites": [["Ni", "4a", 0, 0.2507, 0], ["S", "4a", 0.1162, 0.435, 0.81], ["S", "4a", 0.2242, -0.034, 0.8054], ["S", "4a", 0.3537, 0.4674, 0.6361], ["O", "4a", 0.0817, 0.2849, 0.6876], ["O", "4a", 0.061, 0.4341, 0.9056], ["O", "4a", 0.1088, 0.3771, 0.2413], ["O", "4a", 0.1651, 0.0857, 0.1205], ["O", "4a", 0.2625, 0.4004, 0.9569], ["O", "4a", 0.2843, 0.3096, 0.6241], ["O", "4a", 0.3558, 0.0635, 0.4207], ["O", "4a", 0.3892, 0.4, 0.277], ["O", "4a", 0.4547, 0.4273, 0.6246]], "relaxed_in": "r²SCAN+U (U = 2.4 eV on Ni)", "starting_structure": "a calculated one from the Alexandria database", "slab": {"atoms": 130, "thickness_A": 17.9, "surface_cell": {"a": 9.3, "b": 10.97, "gamma": 83.0}}}, "ground_state": {"method": "r²SCAN+U", "program": "dft", "energy_above_hull_meV_per_atom": 43, "magnetic_order": "antiferromagnetic"}, "notes_on_the_results": {"notes": ["Relaxing moves Ni atoms by up to 2.3 Å, so the values are of a face that has rearranged, and may no longer end as it was cut.", "Another cut of this face, which the learned potential puts about as low or lower, wasn't calculated to the end or failed a check.", "The remaining notes are on the crystal's structure and ground state.", "The crystal's relaxation moved far from the starting structure."]}, "run_times": {"this_property": ["The learned potential PET-OMat, first guess at the structure, which DFT may not use (26 atoms): 16 s on 4 vCPUs (AMD EPYC).", "The learned potential PET-OMat, screening and relaxations of candidate slabs, 6 runs (at most 96 atoms): from 1.8 min (1 face) to 7.5 min (12 faces) on 16 vCPUs, summing to 21 min.", "r²SCAN+U single point, 34 runs (spin-polarised): from 21 s (26 atoms, 36 k-points) to 27 min (130 atoms, 35 k-points, cell with vacuum) on 16 vCPUs, summing to 3.6 h.", "r²SCAN+U single point (26 atoms, 665 k-points, spin-polarised): 13 s on one H100 GPU.", "r²SCAN+U single point (26 atoms, 42 k-points, spin-polarised): 40 s on 4 vCPUs (AMD EPYC).", "r²SCAN+U relaxation in a fixed cell, 4 runs (4 k-points, spin-polarised, cell with vacuum): from 2.3 min (78 atoms, 9 steps) to 20 min (130 atoms, 24 steps) on 16 vCPUs, summing to 29 min.", "r²SCAN+U single point with band energies, 3 runs (spin-polarised): from 22 s (26 atoms, 3×3×3 k-mesh, bands at 1 k-point) to 9.4 min (130 atoms, 6 k-points, bands at 14 k-points, cell with vacuum) on 16 vCPUs (Intel Xeon), summing to 18 min.", "HSE06 single point with band energies (26 atoms, 3×3×3 k-mesh, bands at 3 k-points, spin-polarised): 2.6 min on 16 vCPUs (Intel Xeon).", "HSE06 single point (78 atoms, 4 k-points, spin-polarised, cell with vacuum): 8.4 min on 16 vCPUs (Intel Xeon).", "Together these used 79 vCPU-hours and 13 s of an H100.", "These runs were for 12 cuts of its faces together."]}}